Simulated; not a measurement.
{"formula": "FeNbMoO6", "space_group": "P4_2nm", "property": "infrared spectrum", "method": {"name": "r²SCAN+U (U = 2.5 eV on Fe and 2.7 eV on Mo), from the harmonic vibrations at Γ and the Born charges, with those charges from Berry phases, and with the electronic permittivity in HSE06", "program": "dft", "known_error": "In our tests of r²SCAN on 200 measured infrared and Raman lines of 41 crystals, half of the frequencies were within 1.6% and nine in ten within 7%, soft ones worst, but no intensity was compared with a measurement; none of those tests was on a magnet."}, "notes": ["In our tests HSE06's electronic permittivity was 5% below the measured one in MnO, and 7 to 25% below PBEsol+U's in four oxides.", "By symmetry, the optical modes are 3B1 + 9B2, seen in Raman spectra alone; 8A1 + 14E, seen in both Raman and infrared spectra; and 3A2, seen in neither.", "Only a few kinds of bond are examined in naming a mode's motion, so it may also stretch others.", "The lines are at their harmonic, transverse frequencies. Stability away from Γ wasn't calculated. Intensities are areas, averaged over directions and for a mole of the formula as it's written. A relative one has the largest as 100, and is null where symmetry forbids the line. Brackets give the direction of the field that is absorbed. Only the main shares of the kinetic energy are given.", "The remaining notes are on the crystal's structure and ground state.", "The gap in r²SCAN+U may be too narrow, but a U on Mo or W can also open a gap in a crystal that is really a metal.", "r²SCAN+U can choose the wrong magnetic order, or give one to a crystal that really has none."], "caution": "Some of these results are doubtful; see the notes after them.", "structure": {"cell": {"a": 4.683, "c": 9.362}, "sites": [["Fe", "2a", 0, 0, 0], ["Nb", "2a", 0, 0, 0.3382], ["Mo", "2a", 0, 0, 0.6652], ["O", "4c", 0.1934, 0.1934, 0.497], ["O", "4c", 0.2077, 0.2077, 0.8201], ["O", "4c", 0.2151, 0.2151, 0.1766]], "relaxed_in": "r²SCAN+U (U = 2.5 eV on Fe and 2.7 eV on Mo)", "starting_structure": "a calculated one from the Alexandria database"}, "values": {"infrared_active_lines": 22, "strongest_line_cm-1": 493, "its_intensity_km_per_mol": 4282, "total_intensity_km_per_mol": 17364, "highest_polar_longitudinal_frequency_cm-1": 829, "lines": [{"frequency_cm-1": 18, "symmetry": "E (⊥ c)", "relative_intensity": 16, "raman_active": true, "kinetic_energy": "Nb 64%, Mo 26%"}, {"frequency_cm-1": 129, "symmetry": "B2", "relative_intensity": null, "raman_active": true, "kinetic_energy": "Fe 31%, Mo 31%, Nb 29%"}, {"frequency_cm-1": 131, "symmetry": "E (⊥ c)", "relative_intensity": 6, "raman_active": true, "kinetic_energy": "Fe 48%, Mo 28%, O 19%"}, {"frequency_cm-1": 133, "symmetry": "B1", "relative_intensity": null, "raman_active": true, "kinetic_energy": "O 100%"}, {"frequency_cm-1": 157, "symmetry": "E (⊥ c)", "relative_intensity": 18, "raman_active": true, "kinetic_energy": "O 61%, Fe 28%"}, {"frequency_cm-1": 195, "symmetry": "A2", "relative_intensity": null, "raman_active": false, "kinetic_energy": "O 100%"}, {"frequency_cm-1": 199, "symmetry": "E (⊥ c)", "relative_intensity": 62, "raman_active": true, "kinetic_energy": "O 68%, Fe 21%"}, {"frequency_cm-1": 215, "symmetry": "A1 (∥ c)", "relative_intensity": 4, "raman_active": true, "kinetic_energy": "Fe 69%, Nb 27%"}, {"frequency_cm-1": 215, "symmetry": "B2", "relative_intensity": null, "raman_active": true, "kinetic_energy": "Fe 46%, Nb 41%"}, {"frequency_cm-1": 234, "symmetry": "A2", "relative_intensity": null, "raman_active": false, "kinetic_energy": "O 100%"}, {"frequency_cm-1": 237, "symmetry": "B2", "relative_intensity": null, "raman_active": true, "kinetic_energy": "Mo 45%, O 24%, Fe 20%"}, {"frequency_cm-1": 239, "symmetry": "E (⊥ c)", "relative_intensity": 22, "raman_active": true, "kinetic_energy": "Fe 57%, Nb 19%"}, {"frequency_cm-1": 241, "symmetry": "A1 (∥ c)", "relative_intensity": 65, "raman_active": true, "kinetic_energy": "O 55%, Nb 29%"}, {"frequency_cm-1": 280, "symmetry": "A1 (∥ c)", "relative_intensity": 25, "raman_active": true, "kinetic_energy": "Mo 57%, O 33%"}, {"frequency_cm-1": 283, "symmetry": "E (⊥ c)", "relative_intensity": 0, "raman_active": true, "kinetic_energy": "O 61%, Mo 22%, Nb 17%"}, {"frequency_cm-1": 294, "symmetry": "E (⊥ c)", "relative_intensity": 0, "raman_active": true, "kinetic_energy": "O 70%"}, {"frequency_cm-1": 307, "symmetry": "E (⊥ c)", "relative_intensity": 15, "raman_active": true, "kinetic_energy": "O 31%, Mo 25%, Fe 24%"}, {"frequency_cm-1": 312, "symmetry": "B1", "relative_intensity": null, "raman_active": true, "kinetic_energy": "O 100%"}, {"frequency_cm-1": 374, "symmetry": "E (⊥ c)", "relative_intensity": 2, "raman_active": true, "kinetic_energy": "O 90%"}, {"frequency_cm-1": 398, "symmetry": "B1", "relative_intensity": null, "raman_active": true, "kinetic_energy": "O 100%"}, {"frequency_cm-1": 400, "symmetry": "B2", "relative_intensity": null, "raman_active": true, "kinetic_energy": "O 95%"}, {"frequency_cm-1": 407, "symmetry": "E (⊥ c)", "relative_intensity": 0, "raman_active": true, "kinetic_energy": "O 78%"}, {"frequency_cm-1": 420, "symmetry": "A1 (∥ c)", "relative_intensity": 2, "raman_active": true, "kinetic_energy": "O 89%"}, {"frequency_cm-1": 421, "symmetry": "A2", "relative_intensity": null, "raman_active": false, "kinetic_energy": "O 100%"}, {"frequency_cm-1": 430, "symmetry": "E (⊥ c)", "relative_intensity": 0, "raman_active": true, "kinetic_energy": "O 97%", "motion": "stretches Mo–O and Nb–O"}, {"frequency_cm-1": 456, "symmetry": "B2", "relative_intensity": null, "raman_active": true, "kinetic_energy": "O 87%"}, {"frequency_cm-1": 493, "symmetry": "E (⊥ c)", "relative_intensity": 100, "raman_active": true, "kinetic_energy": "O 93%", "motion": "stretches Mo–O"}, {"frequency_cm-1": 503, "symmetry": "A1 (∥ c)", "relative_intensity": 13, "raman_active": true, "kinetic_energy": "O 100%", "motion": "stretches Mo–O"}, {"frequency_cm-1": 561, "symmetry": "E (⊥ c)", "relative_intensity": 46, "raman_active": true, "kinetic_energy": "O 97%", "motion": "stretches Nb–O and Mo–O"}, {"frequency_cm-1": 579, "symmetry": "B2", "relative_intensity": null, "raman_active": true, "kinetic_energy": "O 97%", "motion": "stretches Mo–O and Nb–O"}, {"frequency_cm-1": 588, "symmetry": "E (⊥ c)", "relative_intensity": 2, "raman_active": true, "kinetic_energy": "O 90%", "motion": "stretches Nb–O"}, {"frequency_cm-1": 603, "symmetry": "A1 (∥ c)", "relative_intensity": 2, "raman_active": true, "kinetic_energy": "O 97%", "motion": "stretches Mo–O and Nb–O"}, {"frequency_cm-1": 631, "symmetry": "B2", "relative_intensity": null, "raman_active": true, "kinetic_energy": "O 89%", "motion": "stretches Mo–O"}, {"frequency_cm-1": 655, "symmetry": "A1 (∥ c)", "relative_intensity": 3, "raman_active": true, "kinetic_energy": "O 98%", "motion": "stretches Nb–O"}, {"frequency_cm-1": 698, "symmetry": "B2", "relative_intensity": null, "raman_active": true, "kinetic_energy": "O 87%", "motion": "stretches Nb–O"}, {"frequency_cm-1": 821, "symmetry": "A1 (∥ c)", "relative_intensity": 1, "raman_active": true, "kinetic_energy": "O 100%", "motion": "stretches Nb–O and Mo–O"}, {"frequency_cm-1": 842, "symmetry": "B2", "relative_intensity": null, "raman_active": true, "kinetic_energy": "O 98%", "motion": "stretches Mo–O and Nb–O"}]}, "ground_state": {"method": "r²SCAN+U", "program": "dft", "energy_above_hull_meV_per_atom": 56, "magnetic_order": "antiferromagnetic"}, "notes_on_the_results": {"notes": ["Those differ slightly, which adds to the error of any difference between the runs, and can by itself fail a check.", "The Born charges, as means over directions and each element's atoms, are 2.51 for Fe, 7.92 for Nb, 7.50 for Mo and −2.99 for O. A line's dipole needn't follow from the mean Born charges, since their principal values run from 1.97 to 3.25 for Fe, from 5.87 to 9.26 for Mo and from −6.16 to −1.28 for O.", "The polar mode at 18 cm⁻¹ is so soft that a small error in the forces would move it far.", "The lowest vibration at Γ, at 18 cm⁻¹, is too near zero to tell whether the crystal would distort.", "In this method a strain lowers the structure's energy, so it is mechanically unstable, and these values are for it undistorted."]}, "run_times": {"this_property": ["r²SCAN+U finite-difference Γ-point phonons with their ground state (36 atoms, 75 k-points, spin-polarised): 64 min on 16 vCPUs (Intel Xeon).", "r²SCAN+U single point with Berry-phase polarisation, 22 runs (36 atoms, 6×6×6 k-mesh, spin-polarised): 72 s to 12 min each on 16 vCPUs (Intel Xeon), summing to 2.0 h.", "HSE06 single point (36 atoms, 32 k-points, spin-polarised): 12 min on 16 vCPUs (Intel Xeon).", "HSE06 DFPT permittivity and Born charges with their ground state (36 atoms, 32 k-points, further k-points of its own for the field's response, spin-polarised): 16 min on 32 vCPUs (Intel Xeon).", "r²SCAN+U finite-difference Γ-point phonons with their ground state (36 atoms, 243 k-points, spin-polarised): 5.0 h on 16 vCPUs (Intel Xeon).", "Together these used 141 vCPU-hours."]}}